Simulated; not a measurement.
{"material": "amorphous In₄₉W₁₉Sn₁₈Zn₁₄ oxide", "nominal_atomic_percent": {"In": 17.47, "O": 64.35, "Sn": 6.42, "W": 6.77, "Zn": 4.99}, "how_its_cells_were_made": "The learned potential PET-MAD-S 1.6 cooled 6 melts of about 103 atoms (starting temperature 3100 to 3500 K) at 68 to 76 K/ps, with its pressure corrected to DFT's, to 45% of their starting temperature, and then to 300 K in a few ps. VASP, in r²SCAN+rVV10 without spin, then relaxed each glass's atoms and volume at 0 K. Springs kept the hot anions from pairing. So fast a quench leaves more disorder than a real glass has, and the composition may really crystallise or unmix.", "cell": "Number 6 of 6. One cell's values scatter about the glass's.", "atoms_in_the_cell": {"In": 18, "O": 66, "Sn": 6, "W": 7, "Zn": 6}, "structure": {"method": "A learned potential's quench, last relaxed in r²SCAN+rVV10 by our DFT code.", "cubic_cell_side_angstrom": 11.081, "positions_angstrom": {"In": [[1.4, 0.72, 2.02], [8.44, 10.76, 4.97], [4.89, 5.95, 4.65], [6.94, 1.86, 7.84], [5.0, 4.41, 8.21], [2.52, 3.65, 0.68], [10.0, 8.04, 3.37], [10.34, 5.38, 0.65], [0.23, 3.46, 3.2], [9.49, 4.17, 5.95], [2.14, 4.61, 6.1], [7.45, 4.94, 2.71], [8.1, 5.1, 9.27], [6.16, 8.92, 3.02], [0.73, 10.3, 5.45], [1.08, 0.48, 9.94], [5.73, 3.35, 0.15], [0.53, 7.83, 8.19]], "O": [[6.39, 6.22, 8.56], [10.38, 8.23, 1.16], [10.57, 1.51, 2.79], [5.16, 1.54, 3.9], [1.38, 4.63, 10.19], [8.02, 1.03, 3.37], [6.78, 3.52, 9.26], [5.69, 4.14, 3.97], [4.41, 8.22, 1.88], [9.05, 6.32, 2.26], [4.18, 6.98, 10.37], [6.1, 10.5, 1.43], [8.47, 9.19, 10.26], [3.52, 5.69, 1.47], [9.89, 4.12, 9.97], [10.5, 10.44, 9.13], [1.02, 7.64, 3.72], [3.59, 7.58, 4.72], [4.27, 3.06, 1.61], [8.84, 6.37, 10.66], [4.9, 2.42, 7.56], [2.07, 2.53, 2.87], [3.76, 11.01, 6.41], [6.7, 9.64, 4.93], [8.96, 7.61, 5.34], [0.44, 7.08, 10.28], [0.57, 10.42, 0.58], [10.88, 4.7, 7.59], [4.29, 8.36, 7.82], [1.61, 8.98, 6.79], [7.72, 0.18, 8.78], [6.86, 1.04, 5.89], [3.03, 2.78, 5.47], [1.94, 6.33, 7.76], [2.01, 3.36, 7.92], [5.43, 1.4, 10.57], [2.77, 0.54, 8.79], [6.39, 7.79, 0.08], [11.03, 1.97, 8.89], [9.4, 10.62, 6.82], [8.84, 2.6, 7.12], [4.03, 4.27, 10.07], [8.51, 5.62, 7.2], [3.01, 4.95, 4.05], [6.23, 5.3, 0.83], [4.42, 9.96, 3.68], [4.11, 5.4, 6.6], [9.71, 3.64, 1.77], [1.34, 1.98, 0.27], [4.97, 9.79, 9.93], [1.75, 10.44, 3.58], [6.46, 6.87, 5.81], [0.26, 4.44, 5.01], [3.3, 11.02, 0.97], [7.31, 2.98, 1.61], [8.93, 0.92, 0.57], [8.36, 3.82, 4.28], [2.06, 8.15, 1.39], [1.68, 9.16, 9.67], [8.14, 8.86, 2.45], [0.97, 1.01, 6.43], [10.17, 9.91, 4.26], [7.21, 8.7, 7.83], [6.04, 6.69, 2.87], [0.96, 4.91, 1.76], [9.56, 8.11, 7.93]], "Sn": [[5.23, 11.06, 5.13], [8.33, 7.9, 0.73], [3.9, 3.06, 3.62], [5.62, 7.98, 9.2], [2.95, 1.66, 7.12], [2.82, 8.79, 3.32]], "W": [[0.35, 3.73, 8.95], [7.9, 7.3, 6.71], [4.92, 10.95, 0.23], [8.88, 9.89, 8.65], [0.86, 8.61, 0.2], [4.93, 6.65, 1.04], [8.84, 1.9, 1.96]], "Zn": [[1.82, 6.05, 3.03], [2.8, 5.87, 9.49], [3.13, 9.86, 8.07], [3.15, 7.45, 6.6], [6.87, 2.49, 4.44], [10.27, 1.29, 7.17]]}}, "density": {"method": "The volume that VASP's r²SCAN+rVV10 gave after the learned potential's quench.", "known_error": "It was 4% from the measured density (root mean square) in 45 oxide glasses and dense films.", "g_per_cm3": 6.73}, "thermal_conductivity": {"method": "Calculated by the harmonic theory of Allen and Feldman, in r²SCAN+rVV10 without spin, by our plane-wave PAW DFT code. That relaxed the cell's atoms again at its volume, to 0.003 eV/Å, and found its force constants by perturbation theory, at 500 eV and Γ. They were interpolated to 4×4×4 wavevectors, with the long-ranged forces of the Born charges. A mode's diffusivity sums its couplings to the others by the heat flux, and we gave that sum's delta function a Gaussian's standard deviation of 0.95 meV, which is four spacings of the lower half of the modes. The modes have Bose–Einstein statistics, and the structure is frozen at every temperature. Anharmonicity, the long free paths of sound waves, any electrons' heat and a film's interfaces are left out.", "known_error": "It usually reads low, and it failed its check on films. For about 55 bulk oxide glasses at room temperature, it gave a median 0.8 of the measured value, and 0.65 to 1.1 for eight in ten. About a quarter of those were measured as diffusivities, which we multiplied by our own heat capacities. For 19 oxide and nitride films the median was 0.8 too, but that range was 0.5 to 1.6, and it predicted the changes between one laboratory's films no better than assuming none. In–Zn and In–Ga–Zn oxides read 0.45 to 0.75, and no oxide of Hf or Zr could be checked. Other temperatures are nearly unchecked, and the cold values can be much lower still, as Si₃N₄'s was at 100 K.", "at_300_k_w_per_m_k": 0.709, "along_x_y_and_z_at_300_k_w_per_m_k": [0.748, 0.711, 0.668], "by_temperature_w_per_m_k": {"100 K": 0.413, "150 K": 0.534, "200 K": 0.614, "250 K": 0.67, "300 K": 0.709, "400 K": 0.757, "500 K": 0.784, "600 K": 0.799}}, "dielectric_response": {"method": "Perturbation theory in r²SCAN+rVV10 by our DFT code, on a shifted 2×2×2 mesh, with the ions' part from the harmonic modes at Γ. One soft mode can dominate that part in a cell.", "known_error": "These weren't themselves checked against measurements. In 356 oxide cells both constants were a median 2% above those of a method in VASP, whose static constant erred by about 25% against measured oxides. That one was 1.6 to 1.8 times too high for five of nine films with much La or Zr, and only 0.4 to 0.6 of the four highest measured constants, those of Nb₂O₅, SrTa₂O₆, LaLuO₃ and a bismuth borate.", "electronic_dielectric_constant": 4.29, "static_dielectric_constant": 16.0, "mean_born_charges_e": {"In": 3.43, "O": -2.12, "Sn": 4.31, "W": 5.55, "Zn": 2.2}}, "run_times": ["r²SCAN+rVV10 relaxation, perturbation theory with a field and Allen–Feldman sums in our DFT code (103 atoms): 669 s on 16 vCPUs (AMD EPYC)."]}